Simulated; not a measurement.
{"formula": "ZrNi6Ga", "space_group": "P4/mmm", "property": "electron–phonon coupling and superconductivity", "method": {"name": "An attempt at harmonic phonons and their coupling to the electrons by linear response in r²SCAN, without spin–orbit coupling, and then at the isotropic Eliashberg equations, with an assumed μ* of 0.13, the conventional value (arXiv:cond-mat/9604124), which we take at the phonons' root mean square energy", "program": "dft", "known_error": "In our tests on 39 superconductors it gave 0.3 to 5.5 times the measured transition temperature, and typically 1.3 times, on 20 its λ was typically 1.5 times the value inferred from experiment, and a few metals that hardly superconduct, or don't, got transitions of up to 12 K."}, "notes": ["The DFT code relaxed the crystal again in r²SCAN, where its volume is the same. Linear response gave its harmonic phonons and their coupling to the electrons, on a mesh that stands for a supercell 11 Å wide. The electrons' smearing of 0.4 eV, with which the phonons were calculated, can hide a weak charge-density wave. For the sums over the Fermi surface, the phonons and their coupling were interpolated onto a much denser mesh."], "caution": "Some of these results are doubtful; see the notes after them.", "structure": {"cell": {"a": 3.673, "c": 7.071}, "sites": [["Zr", "1a", 0, 0, 0], ["Ni", "1c", 0.5, 0.5, 0], ["Ni", "1d", 0.5, 0.5, 0.5], ["Ni", "4i", 0, 0.5, 0.2654], ["Ga", "1b", 0, 0, 0.5]], "relaxed_in": "r²SCAN", "starting_structure": "a guess, made by putting other elements into another crystal's structure, and relaxing or resizing it with learned potentials"}, "values": {"electron_phonon_coupling_lambda": null, "superconducting_temperature_K": null}, "ground_state": {"method": "r²SCAN", "program": "dft", "energy_above_hull_meV_per_atom": 8, "magnetic_order": "ferromagnetic"}, "notes_on_the_results": {"notes": ["No value is given. The ground state has moments, which a run in PBEsol didn't keep, and this calculation is of the crystal without them.", "The run's numbers follow all the same. They may be far off.", "Coupling: λ = 0.12, with 0.62 states per eV per atom at r²SCAN's Fermi level. The phonons that couple have a logarithmic mean of 16.9 meV and a root mean square of 20.0 meV, so λ⟨ω²⟩ = 49 meV². That product goes inversely as the mass of the atoms that move, so it weighs light atoms most, and compares the strength of scattering only between crystals of like masses. The highest phonon is 34.6 meV.", "Phonons under 18.3 meV give half of λ. By wavevector, the 39% of the zone that couples most strongly gives half. The three lowest of the 24 branches give 36%. By the atoms that move, Zr gives 0.02, Ni gives 0.09 and Ga gives 0.02.", "Transition: the isotropic Eliashberg equations give none down to 0.1 K with an assumed repulsion of μ* = 0.13, or even 0.10.", "The coupling makes the electrons 1 + λ = 1.12 times as heavy, and with that their heat capacity over the temperature is γ = 13.18 mJ/(mol K²) per formula unit. The bands alone give a plasma energy of E = 3.1 eV and a Fermi speed of v = 0.26 × 10⁶ m/s, in the mean over directions. With no isotropic transition, no gap, penetration depth or coherence length is given.", "With an eighth of the points on the mesh for the Fermi surface, λ comes out 1% higher. The full mesh's density of states is within 3% of the converged one. The phonons' own mesh wasn't refined. At q = (0.5, 0, 0), q = (0.5, 0, 0.5), q = (0.5, 0.5, 0) and q = (0.5, 0.5, 0.5) in the reciprocal axes of the cell that is given, where a distortion would double the primitive cell, the phonons are merely interpolated, so an instability there could be missed.", "The remaining notes are on the crystal's structure and ground state.", "DFT often gives a metal weak moments that the real one lacks, so this one's may not be real."]}, "run_times": {"this_property": ["r²SCAN single point, 2 runs (8 atoms): 6 s (100 k-points) and 19 s (968 k-points) on 4 vCPUs (Intel Xeon).", "r²SCAN relaxation (8 atoms, 384 k-points, 4 steps): 17 s on 4 vCPUs (Intel Xeon).", "r²SCAN DFPT electron–phonon coupling with its ground state, Boltzmann resistivity and Eliashberg equations (8 atoms, 486 k-points, 18-point q-mesh, 9,216-point fine k- and q-mesh): 19 min on 60 vCPUs (Intel Xeon).", "Together these used 19 vCPU-hours."]}}